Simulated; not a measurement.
{"material": "amorphous SiO₂/largely crystalline HfO₂ with an oxide layer of 75% V and 25% Ta", "family": "dipole layers between amorphous silica and largely crystalline hafnia", "design": {"dopant": "Ta", "codopant": "V", "share": 75}, "added_cations_1e14_per_cm2": {"Ta": 1.81, "V": 5.44}, "method": "Learned potentials made this structure. NEP89 quenched the two films, and PET-MAD relaxed them, and then, with every mass set to 25 u, melted the middle of the stack at 5000 K, held it at 3200 K for 4.5 ps, cooled it to 1400 K in 9 ps and then to 100 K, and relaxed it. r²SCAN at 500 eV (PAW, Γ point, dipole correction) then relaxed it for up to 12 steps, towards 0.12 eV/Å. Atoms tagged 0 stayed where the potentials put them, and those tagged 2 moved as one body. The undoped stacks' and crystalline oxides' values were calculated beforehand in the DFT code, with the same PAW files. A threshold shift is the vacuum step of a blank, which is the same stack with a layer of HfO₂, less this stack's.", "check_against_measurements": "This method missed its check: for six elements, differences between mean shifts were 0.32 V off, where 0.25 was allowed and predicting no change gives 0.44. That supports a large change's direction, and not its size. The other quantities are unchecked. No measured shift was compared for V.", "limits": "There is no silicon channel, gate metal or fixed charge, and the layer was put at the interface by hand. The potentials have no explicit long-range electrostatics. PET-MAD's energies favour large dipoles more than r²SCAN's do, so it probably exaggerates differences between layers. The slab's free faces can set its gap. The melt's height is fixed by an assumed volume for each oxide, which the added thickness mostly repeats.", "note": "This is one small glass. Its step scatters from glass to glass by 0.6 to 1.2 V, depending on the layer, so only the mean of many is a prediction. A state's shares are as the DFT code divides it among the atoms, and another division would give other shares.", "zero_of_the_shifts": "The blank only adds HfO₂ to HfO₂, which should shift nothing, yet its vacuum step lies 0.26 ± 0.05 V from that of the stack with no layer, for an unknown cause. So the zero of these shifts is unsure by about that much, and those from the blank were mostly more negative than the measured ones.", "threshold_shift_of_all_cells_V": {"mean": -0.383, "standard_error": 0.068, "cells": 124, "mean_from_the_stack_with_no_layer": -0.123}, "r2SCAN": {"vacuum_step_hafnia_less_silica_eV": -1.317, "slab_gap_eV": 2.294, "highest_filled_state_shares": {"Si": 0.0, "O": 0.96, "Hf": 0.04, "V": 0.0, "Ta": 0.0}, "lowest_empty_state_shares": {"Si": 0.01, "O": 0.25, "Hf": 0.0, "V": 0.73, "Ta": 0.01}, "threshold_shift_V": -0.704, "largest_force_left_eV_per_angstrom": 0.072, "dopants": {"Ta": {"effective_coordination_number": 4.98, "oxygen_bond_angstrom": 1.941, "share_of_its_oxygens_on_Si": 0.0, "share_of_its_oxygens_on_Hf": 0.82}, "V": {"effective_coordination_number": 3.71, "oxygen_bond_angstrom": 1.723, "share_of_its_oxygens_on_Si": 0.19, "share_of_its_oxygens_on_Hf": 0.38}}, "Si_O_Si_bridges": 46, "oxygens_on_one_Si": 4, "O_O_bonds": 0}, "structure_from_the_learned_potentials": {"cell_angstrom": [10.5, 10.5, 30.0], "elements": "Si O O Si O O Si O O O O O O O O O O O Si Si O Si O O O O Si Si O O Si O O Si Si O Si O Si Si O O O O Si Si O O O O O O O Si Si O O O Si Si Si O O Si O O O Si O O O Si O Hf Hf O Hf O O O Hf O O Hf O O O O O O Hf Hf Hf O O O O Hf O Hf Hf O O Hf Hf O O Hf O Hf Hf O Hf O Hf O Hf O O O O O Hf O O Hf O O O Hf O O O O O O O O O O O Hf O Hf V O Ta O O O O O Ta O O O V O O V O V O O O O O V O O V O", "tags": "1101100101110010011011110110010001000101000001111001001000110110100010101112221221122122211212112222111212211222211211112211221211212112212211121111111111111111111111111111", "positions_angstrom": [[4.124, 9.77, 11.532], [3.505, 6.75, 9.796], [6.627, 9.704, 5.452], [9.444, 1.226, 10.966], [7.881, 6.197, 12.244], [6.718, 4.893, 7.646], [4.509, 2.993, 8.359], [5.888, 2.912, 9.198], [7.6, 8.615, 7.744], [0.06, 0.643, 12.03], [5.354, 5.858, 11.505], [6.972, 9.721, 10.089], [5.556, 5.339, 5.309], [1.045, 4.351, 5.969], [4.063, 9.814, 9.919], [8.348, 3.036, 8.309], [1.243, 9.675, 5.583], [7.465, 4.669, 10.249], [1.391, 5.213, 11.92], [0.204, 8.68, 6.359], [4.223, 8.205, 11.928], [6.965, 10.32, 11.593], [2.787, 10.461, 12.15], [0.073, 6.151, 12.067], [4.457, 6.346, 7.428], [7.951, 1.12, 11.577], [3.98, 6.712, 11.343], [7.862, 9.688, 6.529], [9.864, 2.401, 6.272], [1.397, 4.386, 10.539], [4.021, 10.445, 8.469], [7.293, 3.114, 5.861], [2.915, 6.08, 5.336], [0.887, 2.974, 9.925], [3.371, 5.82, 8.491], [4.822, 3.277, 6.779], [7.117, 3.914, 8.89], [9.625, 0.331, 9.592], [1.555, 5.878, 6.225], [6.89, 5.98, 10.997], [3.652, 4.265, 8.908], [3.831, 10.454, 5.348], [1.917, 5.953, 7.806], [3.85, 1.557, 8.558], [6.113, 4.17, 6.307], [1.477, 0.325, 11.278], [6.882, 7.147, 9.877], [4.398, 2.049, 16.522], [5.428, 0.11, 12.008], [1.891, 1.73, 6.201], [5.171, 9.845, 7.487], [1.769, 1.675, 10.391], [8.015, 0.734, 7.017], [0.844, 2.901, 6.706], [9.269, 6.167, 13.056], [9.223, 9.119, 5.851], [2.683, 10.059, 7.633], [0.941, 3.118, 8.319], [10.356, 9.364, 9.441], [7.659, 8.449, 9.357], [2.395, 0.167, 6.146], [2.757, 6.024, 12.149], [7.504, 9.205, 12.645], [8.362, 2.306, 6.838], [1.173, 9.48, 10.378], [4.749, 7.971, 5.429], [0.517, 7.113, 5.968], [4.431, 6.442, 5.814], [9.205, 8.302, 9.879], [0.293, 8.938, 7.966], [9.897, 2.73, 10.566], [5.069, 9.499, 5.888], [9.874, 9.317, 19.247], [6.251, 2.014, 20.523], [8.55, 0.318, 18.624], [3.691, 9.122, 22.872], [4.808, 7.373, 23.161], [6.173, 0.37, 24.633], [2.373, 7.291, 17.55], [3.689, 5.627, 22.872], [4.806, 0.372, 23.158], [7.701, 5.618, 18.925], [2.1, 4.96, 18.653], [7.472, 9.116, 24.261], [3.691, 2.124, 22.87], [10.25, 5.555, 19.05], [8.941, 5.619, 22.872], [6.217, 2.116, 22.675], [8.616, 0.366, 24.683], [9.261, 7.442, 14.046], [8.939, 7.353, 19.186], [2.223, 9.12, 24.265], [1.174, 5.532, 20.567], [3.367, 3.874, 24.684], [2.353, 2.074, 19.205], [2.331, 3.908, 20.948], [8.616, 3.864, 24.682], [4.805, 3.875, 23.158], [8.62, 7.368, 24.689], [7.468, 2.115, 24.259], [3.307, 0.583, 18.078], [5.02, 9.19, 18.977], [1.683, 1.045, 16.941], [2.22, 2.122, 24.26], [3.748, 7.564, 19.087], [0.924, 3.873, 24.634], [8.942, 9.116, 22.872], [0.959, 9.054, 20.475], [10.048, 7.307, 17.404], [10.06, 7.368, 23.164], [10.056, 3.867, 23.159], [0.971, 9.111, 22.681], [7.471, 5.617, 24.261], [0.397, 0.355, 21.14], [6.299, 9.14, 20.573], [3.372, 7.375, 24.691], [0.918, 2.205, 20.574], [7.481, 7.416, 20.695], [2.452, 9.642, 19.224], [5.129, 0.347, 21.134], [6.219, 9.114, 22.677], [6.179, 7.368, 24.635], [3.674, 3.748, 19.408], [10.35, 2.476, 14.875], [6.174, 3.871, 24.633], [2.22, 5.623, 24.264], [10.239, 7.328, 20.931], [0.967, 2.116, 22.677], [5.013, 3.766, 20.974], [8.889, 3.839, 19.289], [6.218, 5.618, 22.676], [6.947, 2.723, 15.902], [0.968, 5.616, 22.679], [10.232, 3.916, 20.971], [9.755, 1.91, 19.454], [3.366, 0.374, 24.683], [8.94, 2.115, 22.869], [6.707, 0.437, 17.358], [0.929, 7.367, 24.64], [0.925, 0.372, 24.634], [7.534, 0.351, 20.386], [6.334, 5.646, 20.505], [4.972, 7.505, 20.997], [10.056, 0.367, 23.159], [0.432, 4.067, 14.591], [6.911, 8.729, 15.476], [5.949, 9.13, 17.079], [5.55, 4.02, 17.786], [4.309, 9.878, 16.675], [4.585, 5.7, 19.346], [9.522, 0.882, 16.909], [5.254, 7.232, 17.312], [0.966, 6.106, 17.398], [0.837, 5.478, 15.618], [7.451, 2.395, 18.613], [7.516, 8.837, 18.468], [6.167, 2.299, 17.191], [9.105, 10.076, 14.618], [1.319, 4.088, 13.121], [3.731, 3.254, 15.313], [4.348, 4.946, 15.627], [5.573, 5.51, 16.757], [2.052, 3.343, 15.576], [7.49, 3.822, 20.734], [2.226, 7.275, 20.404], [6.93, 5.578, 15.966], [4.022, 2.841, 13.819], [0.248, 1.967, 16.587], [9.453, 4.807, 13.961], [10.34, 3.385, 17.42], [8.197, 8.864, 14.237], [4.816, 1.897, 19.027]]}, "structure_after_r2SCAN": {"cell_angstrom": [10.5, 10.5, 30.0], "elements": "Si O O Si O O Si O O O O O O O O O O O Si Si O Si O O O O Si Si O O Si O O Si Si O Si O Si Si O O O O Si Si O O O O O O O Si Si O O O Si Si Si O O Si O O O Si O O O Si O Hf Hf O Hf O O O Hf O O Hf O O O O O O Hf Hf Hf O O O O Hf O Hf Hf O O Hf Hf O O Hf O Hf Hf O Hf O Hf O Hf O O O O O Hf O O Hf O O O Hf O O O O O O O O O O O Hf O Hf V O Ta O O O O O Ta O O O V O O V O V O O O O O V O O V O", "tags": "1101100101110010011011110110010001000101000001111001001000110110100010101112221221122122211212112222111212211222211211112211221211212112212211121111111111111111111111111111", "positions_angstrom": [[4.124, 9.776, 11.529], [3.516, 6.735, 9.808], [6.627, 9.704, 5.452], [9.447, 1.242, 10.954], [7.932, 6.217, 12.233], [6.718, 4.893, 7.646], [4.509, 2.993, 8.359], [5.889, 2.913, 9.194], [7.6, 8.615, 7.744], [0.06, 0.652, 12.018], [5.386, 5.88, 11.525], [6.981, 9.715, 10.107], [5.556, 5.339, 5.309], [1.045, 4.351, 5.969], [4.065, 9.813, 9.916], [8.348, 3.036, 8.309], [1.243, 9.675, 5.583], [7.464, 4.669, 10.25], [1.424, 5.181, 11.951], [0.204, 8.68, 6.359], [4.211, 8.21, 11.924], [6.972, 10.336, 11.603], [2.79, 10.475, 12.141], [0.124, 6.15, 12.074], [4.457, 6.346, 7.428], [7.952, 1.137, 11.558], [3.995, 6.705, 11.355], [7.862, 9.688, 6.529], [9.864, 2.401, 6.272], [1.425, 4.388, 10.548], [4.021, 10.445, 8.469], [7.293, 3.114, 5.861], [2.915, 6.08, 5.336], [0.897, 2.987, 9.927], [3.371, 5.82, 8.491], [4.822, 3.277, 6.779], [7.117, 3.914, 8.89], [9.636, 0.348, 9.579], [1.555, 5.878, 6.225], [6.918, 5.987, 11.004], [3.652, 4.265, 8.908], [3.831, 10.454, 5.348], [1.917, 5.953, 7.806], [3.85, 1.557, 8.558], [6.113, 4.17, 6.307], [1.481, 0.338, 11.272], [6.905, 7.144, 9.876], [4.49, 2.03, 16.673], [5.428, 0.119, 12.001], [1.891, 1.73, 6.201], [5.171, 9.845, 7.487], [1.778, 1.689, 10.393], [8.015, 0.734, 7.017], [0.844, 2.901, 6.706], [9.318, 6.188, 13.052], [9.223, 9.119, 5.851], [2.683, 10.059, 7.633], [0.941, 3.118, 8.319], [10.362, 9.379, 9.438], [7.67, 8.453, 9.36], [2.395, 0.167, 6.146], [2.795, 5.992, 12.175], [7.51, 9.256, 12.694], [8.362, 2.306, 6.838], [1.18, 9.496, 10.37], [4.749, 7.971, 5.429], [0.517, 7.113, 5.968], [4.431, 6.442, 5.814], [9.214, 8.32, 9.887], [0.293, 8.938, 7.966], [9.906, 2.746, 10.565], [5.069, 9.499, 5.888], [9.967, 9.233, 19.357], [6.371, 1.935, 20.64], [8.679, 0.274, 18.703], [3.8, 9.05, 22.979], [4.917, 7.302, 23.268], [6.282, 0.299, 24.74], [2.438, 7.198, 17.678], [3.798, 5.556, 22.98], [4.915, 0.301, 23.265], [7.794, 5.541, 19.039], [2.202, 4.862, 18.786], [7.581, 9.045, 24.369], [3.8, 2.053, 22.978], [10.348, 5.473, 19.164], [9.05, 5.548, 22.98], [6.326, 2.045, 22.782], [8.725, 0.295, 24.79], [9.318, 7.496, 14.007], [9.04, 7.281, 19.286], [2.332, 9.049, 24.372], [1.292, 5.451, 20.682], [3.476, 3.803, 24.792], [2.492, 1.97, 19.346], [2.453, 3.836, 21.068], [8.725, 3.794, 24.789], [4.915, 3.804, 23.266], [8.73, 7.297, 24.796], [7.577, 2.044, 24.366], [3.483, 0.471, 18.244], [5.1, 9.248, 19.087], [1.876, 0.944, 17.07], [2.329, 2.051, 24.368], [3.83, 7.593, 19.197], [1.033, 3.802, 24.742], [9.052, 9.045, 22.979], [1.046, 8.965, 20.592], [10.136, 7.184, 17.498], [10.169, 7.297, 23.271], [10.165, 3.796, 23.266], [1.08, 9.04, 22.788], [7.58, 5.546, 24.369], [0.531, 0.278, 21.235], [6.404, 9.093, 20.671], [3.481, 7.304, 24.798], [1.03, 2.128, 20.681], [7.58, 7.354, 20.795], [2.566, 9.511, 19.349], [5.239, 0.28, 21.251], [6.328, 9.043, 22.784], [6.288, 7.297, 24.742], [3.78, 3.65, 19.506], [10.257, 2.516, 15.01], [6.283, 3.8, 24.74], [2.329, 5.552, 24.372], [10.34, 7.249, 21.033], [1.076, 2.045, 22.784], [5.119, 3.732, 21.054], [8.98, 3.766, 19.449], [6.327, 5.547, 22.784], [7.052, 2.726, 16.067], [1.078, 5.545, 22.786], [10.348, 3.844, 21.087], [9.84, 1.839, 19.602], [3.476, 0.303, 24.79], [9.049, 2.044, 22.976], [6.858, 0.393, 17.436], [1.038, 7.296, 24.747], [1.034, 0.301, 24.741], [7.638, 0.274, 20.473], [6.432, 5.592, 20.599], [5.064, 7.436, 21.058], [10.166, 0.296, 23.266], [0.414, 4.024, 14.624], [6.997, 8.679, 15.535], [6.068, 9.088, 17.165], [5.658, 3.87, 18.054], [4.442, 9.862, 16.757], [4.748, 5.673, 19.303], [9.739, 0.829, 17.055], [5.262, 7.283, 17.46], [1.063, 5.989, 17.512], [0.917, 5.318, 15.734], [7.572, 2.315, 18.754], [7.595, 8.76, 18.561], [6.274, 2.234, 17.332], [9.132, 10.098, 14.675], [1.322, 4.052, 13.139], [3.743, 3.22, 15.516], [4.107, 4.858, 16.215], [5.478, 5.464, 17.16], [2.038, 3.062, 15.513], [7.604, 3.767, 20.875], [2.332, 7.188, 20.524], [6.743, 5.487, 16.227], [4.31, 3.111, 14.046], [0.486, 1.904, 16.666], [9.482, 4.851, 13.986], [10.656, 3.24, 17.618], [8.236, 8.885, 14.264], [4.945, 1.77, 19.158]]}, "run_times": ["melt and quench of 2 cells with the learned potential PET-MAD, 64 runs (172 atoms): 4,335 to 5,712 s each on 4 vCPUs (AMD EPYC).", "r²SCAN relaxation, 128 runs (172 atoms): 114 to 1,247 s each on 16 vCPUs (AMD EPYC, Intel Xeon).", "HSE06 single point, 4 runs (172 atoms): 740 to 2,369 s each on 16 vCPUs (AMD EPYC, Intel Xeon)."]}